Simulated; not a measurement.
{"formula": "NaClO3", "space_group": "P2_13", "property": "the elastic constants, and the bulk, shear and Young's moduli", "method": {"name": "small strains, starting from the crystal as relaxed in RPBE", "program": "our DFT code", "run_in": "RPBE", "as_run": ["Our DFT code strained the relaxed crystal, in RPBE."], "in_general": "The cell is strained slightly along each independent direction, its atoms are relaxed, and the elastic constants are read from the stresses, in the ground state's own method and magnetic order. The moduli are Hill's means for a dense polycrystal at 0 K. They say how a perfect crystal gives at first, and nothing of when it yields or breaks. Our DFT code, VASP or ABINIT gives the forces and stresses, and our own scripts fit the constants to them. Outside our DFT code they also relax the atoms, and they correct VASP's stress for its cutoff."}, "notes": ["Our DFT code strained the relaxed crystal, in RPBE."], "structure": {"cell": {"a": 6.926}, "sites": [["Na", "4a", 0.0645, 0.0645, 0.0645], ["Cl", "4a", 0.4238, 0.4238, 0.4238], ["O", "12b", 0.0016, 0.1872, 0.4035]], "relaxed_in": "RPBE", "starting_structure": "a measured one from the Crystallography Open Database"}, "values": {"bulk_modulus_in_GPa": 17, "shear_modulus_in_GPa": 10, "Young's_modulus_in_GPa": 24}, "notes_on_the_results": {"notes": ["Elastic constants in GPa (atoms relaxed under strains of about 1%): C₁₁ = 30.4, C₁₂ = 10.7, C₄₄ = 9.5.", "A polycrystal, by Hill's mean: bulk modulus 17.2 GPa, shear modulus 9.7 GPa, Young's modulus 24.4 GPa, Poisson's ratio 0.26."]}, "run_times": {"this_calculation": ["Our DFT code, RPBE relaxation in a fixed cell for the elastic constants, 2 runs (20 atoms, 54 k-points): 40 s (10 steps) and 54 s (8 steps) on 16 vCPUs (AMD EPYC).", "Our DFT code, RPBE relaxation in a fixed cell for the elastic constants (20 atoms, 54 k-points, 3 steps): 12 s on 4 vCPUs (AMD EPYC).", "Together these used 26 vCPU-minutes."]}}